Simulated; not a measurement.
{"formula": "ScTiTaO6", "space_group": "P4_2nm", "property": "relaxed structure and formation energy", "method": {"name": "r²SCAN", "program": "dft", "known_error": "On oxides and halides in our tests, it missed measured formation enthalpies by 0.07 eV per atom and volumes by 1% on average. Its competing phases and elements may have used any of our builds. Put on one zero, their energies agreed within 0.13 meV per atom in nine of ten, but about one magnetic run in fifty ended in another state."}, "notes": ["A learned potential took the relaxation's first steps, and DFT finished it. No distortion of lower symmetry was looked for, except any that an order of spins or orbitals brings, so the crystal may be unstable against one.", "The values with spin–orbit coupling rest on a further run, with no atom moved. All the others leave it out.", "The hull is built from a list of measured and predicted phases of these elements, in the same method. Most of those were relaxed by a learned potential and then loosely by DFT, which in a few left the potential's cell as it was.", "In our tests the cohesive energies of 22 transition metals missed by 0.4 eV per atom on average, and a compound carries its elements' errors in proportion.", "A label such as O1 counts that element's sites, in the structure's order.", "The formation energy is relative to hcp Sc (ferromagnetic in r²SCAN, unlike the real metal; the moments lower that metal by about 40 meV per Sc atom), ω-Ti (lower in r²SCAN than its usual form), bcc Ta and O₂ molecules.", "Our list of phases has no other structure of this formula, so none was compared.", "The gap in r²SCAN is typically 20 to 30% too narrow, by our tests."], "structure": {"cell": {"a": 4.706, "c": 9.213}, "sites": [["Sc", "2a", 0, 0, 0], ["Ti", "2a", 0, 0, 0.3316], ["Ta", "2a", 0, 0, 0.666], ["O", "4c", 0.1869, 0.1869, 0.4964], ["O", "4c", 0.1999, 0.1999, 0.175], ["O", "4c", 0.2024, 0.2024, 0.8216]], "relaxed_in": "r²SCAN", "before_relaxation": {"source": "a calculated one from the Alexandria database", "space_group": "P4_2nm", "cell": {"a": 4.756, "c": 9.272}, "sites": [["Sc", "2a", 0, 0, 0], ["Ti", "2a", 0, 0, 0.3313], ["Ta", "2a", 0, 0, 0.6659], ["O", "4c", 0.1869, 0.1869, 0.4961], ["O", "4c", 0.1997, 0.1997, 0.1747], ["O", "4c", 0.202, 0.202, 0.8213]]}}, "values": {"formation_energy_eV_per_atom": -3.401, "energy_above_hull_meV_per_atom": 28, "cohesive_energy_eV_per_atom": 7.15, "band_gap_eV": 2.76, "gap_is_direct": false, "least_direct_gap_eV": 2.84, "density_g_per_cm3": 6.02, "volume_Å3_per_atom": 11.34, "magnetic_order": "none", "formation_energy_with_spin_orbit_eV_per_atom": -3.4, "band_gap_with_spin_orbit_eV": 2.74, "least_direct_gap_with_spin_orbit_eV": 2.83, "dimensions_of_bonding": 3, "is_polar": true, "nearest_neighbours_Å": {"Ti–O": 1.96, "Ta–O": 1.97, "Sc–O": 2.08}, "neighbours": {"Sc": "6 O (2 at 2.08, 2 at 2.09 and 2 at 2.13 Å) [ScO₆ octahedron, angles 79 to 101°]", "Ti": "6 O (4 at 1.96 and 2 at 1.98 Å) [TiO₆ octahedron, angles 79 to 98°]", "Ta": "6 O (2 at 1.97 and 4 at 2.00 Å) [TaO₆ octahedron, angles 77 to 98°]", "O1": "1 Ti at 1.96 Å, 1 Ta at 2.00 Å and 1 Sc at 2.08 Å", "O2": "1 Ti at 1.96 Å, 1 Ta at 2.00 Å and 1 Sc at 2.09 Å", "O3": "1 Ta at 1.97 Å, 1 Ti at 1.98 Å and 1 Sc at 2.13 Å"}, "shortest_distances_of_other_pairs_Å": {"Sc–Ti": 3.06, "Sc–Ta": 3.08, "Ti–Ta": 3.08}, "lowest_mixture_of_other_formulas": [{"formula": "ScTaO4", "space_group": "P2/c", "share_of_atoms": 0.667, "formation_energy_eV_per_atom": -3.481, "structure_is_from": "the Materials Project"}, {"formula": "TiO2", "space_group": "I4_1/amd", "share_of_atoms": 0.333, "formation_energy_eV_per_atom": -3.326, "structure_is_from": "the Materials Project"}], "energy_above_that_mixture_meV_per_atom": 28}, "notes_on_the_results": {"notes": ["Through its 6 O, Sc shares edges with 1 Ti and 1 Ta, and corners with 4 Ti and 4 Ta. Through its 6 O, Ti shares edges with 1 Sc and 1 Ta, and corners with 4 Sc and 4 Ta. Through its 6 O, Ta shares edges with 1 Sc and 1 Ti, and corners with 4 Sc and 4 Ti.", "The TiO₂ in the mixture lies 14 meV per atom below its usual form, which is in space group P4_2/mnm (COD 9001681).", "No moments survive from a start with parallel spins.", "The band gap is indirect, from Γ to a point near k = (0.24, 0, 0). The least direct gap lies at Γ. Here k is in the reciprocal axes of the conventional cell."]}, "run_times": {"relaxation_and_ground_state": ["The learned potential PET-MAD, first guess at the structure, which DFT may not use (18 atoms): 12 s on 4 vCPUs (Intel Xeon).", "r²SCAN single point, 3 runs (18 atoms): from 9 s (36 k-points) to 17 s (192 k-points) on 4 vCPUs (AMD EPYC), summing to 43 s.", "r²SCAN relaxation (18 atoms, 75 k-points, 5 steps): 17 s on 4 vCPUs (AMD EPYC).", "r²SCAN single point with band energies (18 atoms, 75 k-points, bands at 59 k-points): 11 s on 16 vCPUs (AMD EPYC).", "r²SCAN single point with band energies, 2 runs (18 atoms, 75 k-points): 15 s (bands at 10 k-points) and 16 s (bands at 17 k-points) on 4 vCPUs (AMD EPYC).", "r²SCAN+SOC single point with band energies (18 atoms, 36 k-points, bands at 12 k-points): 12 s on 16 vCPUs (AMD EPYC).", "Together these used 13 vCPU-minutes."]}}